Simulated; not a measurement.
{"series": "Permittivity and gap: anatase TiO₂ with 1 M for Ti in 16 formula units, stress-free", "what_changes": "M", "about": "These values are gathered from the members' own records, and the series may have further members that aren't given here. A pair of members is compared in the methods that have both. The methods disagree on it if two put it in opposite orders, each by more than any stated margin, and it's otherwise too close to tell if one is within that margin. Signs are counted likewise. A percentage is null where the mean size is within the margin. Agreement between methods doesn't show that they're right.", "quantities": [{"quantity": "1000 over the mean static permittivity", "methods_and_checks": ["DFT in VASP at 0 K, in small ordered cells, from structures that the learned potential PET-MAD proposed. Each functional has its own relaxations. A ferroelectric cell's permittivity is that of one frozen domain. So a dopant or strain that makes it more polar can lower it here, and yet raise it at room temperature, by bringing the Curie point nearer. No such permittivity has a check against measurements. Of the checks against measurements that bear on such cells, r²SCAN+rVV10 passed 1 and missed 3, as the members' records say. It missed the check of changes with doping and alloying. A doped cell is one arrangement in one shape of cell, either of which can decide the sign of a change."], "members": [{"member": "C", "note": "By formal charges, its ions' shifts give a polarisation in µC/cm² of 16.6 in r²SCAN+rVV10, 16.5 in PBEsol and 16.8 in the LDA. Its own record lists a doubt.", "r²SCAN+rVV10": 24.7, "PBEsol": 22.7, "LDA": 26.4}, {"member": "Ce", "note": "By formal charges, its ions' shifts give a polarisation in µC/cm² of 1.2 in r²SCAN+rVV10, 1.3 in PBEsol and 0.2 in the LDA. Its own record lists a doubt.", "r²SCAN+rVV10": 16.3, "PBEsol": 15.6, "LDA": 13.6}, {"member": "Ge", "r²SCAN+rVV10": 24.0, "PBEsol": 22.3, "LDA": 25.6}, {"member": "Hf", "r²SCAN+rVV10": 20.0, "PBEsol": 17.9, "LDA": 21.8}, {"member": "Si", "r²SCAN+rVV10": 23.9, "PBEsol": 22.3, "LDA": 25.6}, {"member": "Sn", "r²SCAN+rVV10": 21.8, "PBEsol": 19.9, "LDA": 23.5}, {"member": "Te", "note": "Its own record lists a doubt.", "r²SCAN+rVV10": 15.4, "PBEsol": 15.0, "LDA": 18.7}, {"member": "Zr", "r²SCAN+rVV10": 19.5, "PBEsol": 17.5, "LDA": 21.4}], "agreement": {"margin": 0.4, "all methods": {"on_each_member's_sign": {"agree": 8, "disagree": 0}, "on_each_pair's_order": {"agree": 23, "disagree": 1, "too_close_to_tell": 4}}, "PBEsol against r²SCAN+rVV10": {"on_each_member's_sign": {"agree": 8, "disagree": 0}, "on_each_pair's_order": {"agree": 24, "disagree": 0, "too_close_to_tell": 4}, "mean_difference": -1.55, "mean_absolute_difference_as_percent_of_the_mean_size": 7.5, "mean_absolute_difference_in_changes_between_members_as_percent_of_their_mean_size": 16.7}, "LDA against r²SCAN+rVV10": {"on_each_member's_sign": {"agree": 8, "disagree": 0}, "on_each_pair's_order": {"agree": 25, "disagree": 1, "too_close_to_tell": 2}, "mean_difference": 1.38, "mean_absolute_difference_as_percent_of_the_mean_size": 9.9, "mean_absolute_difference_in_changes_between_members_as_percent_of_their_mean_size": 36.9}}}, {"quantity": "the permittivity between fields of ±1 MV/cm along the most polarisable axis", "methods_and_checks": ["DFT in VASP at 0 K, in small ordered cells, from structures that the learned potential PET-MAD proposed. Each functional has its own relaxations. Of the checks against measurements that bear on such cells, r²SCAN+rVV10 passed none and missed 1, as the members' records say. A doped cell is one arrangement in one shape of cell, either of which can decide the sign of a change."], "members": [{"member": "C", "note": "Its own record lists a doubt.", "r²SCAN+rVV10": 50.3, "PBEsol": 55.7, "LDA": 45.4}, {"member": "Ce", "note": "The field switches it in r²SCAN+rVV10 and PBEsol. Its own record lists a doubt.", "r²SCAN+rVV10": 80.0, "PBEsol": 86.6, "LDA": 71.2}, {"member": "Ge", "r²SCAN+rVV10": 49.5, "PBEsol": 53.0, "LDA": 45.6}, {"member": "Hf", "r²SCAN+rVV10": 60.9, "PBEsol": 67.6, "LDA": 55.1}, {"member": "Si", "r²SCAN+rVV10": 49.7, "PBEsol": 53.3, "LDA": 45.4}, {"member": "Sn", "r²SCAN+rVV10": 55.7, "PBEsol": 60.9, "LDA": 50.8}, {"member": "Te", "note": "Its own record lists a doubt.", "r²SCAN+rVV10": 76.7, "PBEsol": 81.2, "LDA": 64.2}, {"member": "Zr", "r²SCAN+rVV10": 62.5, "PBEsol": 69.1, "LDA": 56.1}], "agreement": {"margin": 2.1, "all methods": {"on_each_member's_sign": {"agree": 8, "disagree": 0}, "on_each_pair's_order": {"agree": 24, "disagree": 0, "too_close_to_tell": 4}}, "PBEsol against r²SCAN+rVV10": {"on_each_member's_sign": {"agree": 8, "disagree": 0}, "on_each_pair's_order": {"agree": 24, "disagree": 0, "too_close_to_tell": 4}, "mean_difference": 5.26, "mean_absolute_difference_as_percent_of_the_mean_size": 8.7, "mean_absolute_difference_in_changes_between_members_as_percent_of_their_mean_size": 11.2}, "LDA against r²SCAN+rVV10": {"on_each_member's_sign": {"agree": 8, "disagree": 0}, "on_each_pair's_order": {"agree": 24, "disagree": 0, "too_close_to_tell": 4}, "mean_difference": -6.44, "mean_absolute_difference_as_percent_of_the_mean_size": 10.6, "mean_absolute_difference_in_changes_between_members_as_percent_of_their_mean_size": 22.6}}}, {"quantity": "the gap, in eV", "methods_and_checks": ["DFT in VASP at 0 K, in small ordered cells, from structures that the learned potential PET-MAD proposed. Each functional has its own relaxations, but for the hybrids and any G₀W₀, which are on the r²SCAN+rVV10 structures. Of the checks against measurements that bear on such cells, HSE06 passed 1 and missed none, as the members' records say. A doped cell is one arrangement in one shape of cell, either of which can decide the sign of a change."], "members": [{"member": "C", "note": "Its own record lists a doubt.", "r²SCAN+rVV10": 2.55, "PBEsol": 2.16, "LDA": 2.12, "HSE06": 3.68, "dielectric-dependent hybrid": 3.62}, {"member": "Ce", "note": "Its own record lists a doubt.", "r²SCAN+rVV10": 2.5, "PBEsol": 2.11, "LDA": 2.07, "HSE06": 3.64, "dielectric-dependent hybrid": 3.46}, {"member": "Ge", "r²SCAN+rVV10": 2.51, "PBEsol": 2.13, "LDA": 2.09, "HSE06": 3.68, "dielectric-dependent hybrid": 3.52}, {"member": "Hf", "r²SCAN+rVV10": 2.56, "PBEsol": 2.16, "LDA": 2.13, "HSE06": 3.7, "dielectric-dependent hybrid": 3.55}, {"member": "Si", "r²SCAN+rVV10": 2.35, "PBEsol": 1.97, "LDA": 1.94, "HSE06": 3.5, "dielectric-dependent hybrid": 3.35}, {"member": "Sn", "r²SCAN+rVV10": 2.59, "PBEsol": 2.2, "LDA": 2.17, "HSE06": 3.75, "dielectric-dependent hybrid": 3.6}, {"member": "Te", "note": "Its own record lists a doubt.", "r²SCAN+rVV10": 0.84, "PBEsol": 0.67, "LDA": 0.56, "HSE06": 1.68, "dielectric-dependent hybrid": 1.64}, {"member": "Zr", "r²SCAN+rVV10": 2.55, "PBEsol": 2.15, "LDA": 2.12, "HSE06": 3.7, "dielectric-dependent hybrid": 3.54}], "agreement": {"margin": 0.02, "all methods": {"on_each_member's_sign": {"agree": 8, "disagree": 0}, "on_each_pair's_order": {"agree": 20, "disagree": 0, "too_close_to_tell": 8}}, "PBEsol against r²SCAN+rVV10": {"on_each_member's_sign": {"agree": 8, "disagree": 0}, "on_each_pair's_order": {"agree": 23, "disagree": 0, "too_close_to_tell": 5}, "mean_difference": -0.362, "mean_absolute_difference_as_percent_of_the_mean_size": 15.7, "mean_absolute_difference_in_changes_between_members_as_percent_of_their_mean_size": 12.9}, "LDA against r²SCAN+rVV10": {"on_each_member's_sign": {"agree": 8, "disagree": 0}, "on_each_pair's_order": {"agree": 24, "disagree": 0, "too_close_to_tell": 4}, "mean_difference": -0.406, "mean_absolute_difference_as_percent_of_the_mean_size": 17.6, "mean_absolute_difference_in_changes_between_members_as_percent_of_their_mean_size": 8.8}, "HSE06 against r²SCAN+rVV10": {"on_each_member's_sign": {"agree": 8, "disagree": 0}, "on_each_pair's_order": {"agree": 21, "disagree": 0, "too_close_to_tell": 7}, "mean_difference": 1.11, "mean_absolute_difference_as_percent_of_the_mean_size": 48.1, "mean_absolute_difference_in_changes_between_members_as_percent_of_their_mean_size": 18.5}, "dielectric-dependent hybrid against r²SCAN+rVV10": {"on_each_member's_sign": {"agree": 8, "disagree": 0}, "on_each_pair's_order": {"agree": 22, "disagree": 0, "too_close_to_tell": 6}, "mean_difference": 0.979, "mean_absolute_difference_as_percent_of_the_mean_size": 42.4, "mean_absolute_difference_in_changes_between_members_as_percent_of_their_mean_size": 16.4}}}]}